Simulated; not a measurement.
{"formula": "K3Tl3ZnF8", "space_group": "R-3m", "property": "electric field gradients and quadrupole couplings", "method": {"name": "r²SCAN", "program": "dft", "known_error": "In our tests on 74 crystals, 83 quadrupole couplings of various elements lay typically 10% from the measured ones, and within 25% four times in five, though small ones can be far off."}, "notes": ["The gradients are for atoms at rest. Vzz is the tensor's principal value of largest size. A coupling is the size of eQVzz/h, for the isotope's tabulated quadrupole moment Q (Stone, IAEA, INDC(NDS)-0833, 2021). A site's number counts its element's sites in the structure's order.", "Spin–orbit coupling is left out, which can move the gradients at and beside Tl. In our tests it moved some heavy elements' by next to nothing, and Bi's in Bi₂Se₃ by over half.", "We haven't compared a gradient at Tl with measurement, so the known error doesn't cover it.", "The remaining notes are on the crystal's structure and ground state.", "Without spin–orbit coupling, the gap in r²SCAN of a halide of Tl or Pb is typically about 10% too narrow.", "With spin–orbit coupling a gap in r²SCAN is usually too narrow, so it needn't be nearer the real one than the gap without."], "values": {"sites": {"K": {"Vzz_1e21_V_per_m2": 3.08, "asymmetry": 0.47, "isotope": "39K", "quadrupole_coupling_size_MHz": 4.49, "highest_NQR_line_MHz": 2.32}, "Tl": {"Vzz_1e21_V_per_m2": 11.0, "asymmetry": 0.63}, "Zn": {"Vzz_1e21_V_per_m2": 0.151, "asymmetry": 0.0, "Vzz_axis": "along c", "isotope": "67Zn", "quadrupole_coupling_size_MHz": 0.447, "highest_NQR_line_MHz": 0.134}, "F1": {"Vzz_1e21_V_per_m2": 0.24, "asymmetry": 0.0}, "F2": {"Vzz_1e21_V_per_m2": 4.54, "asymmetry": 0.04}}}, "structure": {"cell": {"a": 7.429, "c": 18.878}, "sites": [["K", "9d", 0.5, 0, 0.5], ["Tl", "9e", 0.5, 0, 0], ["Zn", "3b", 0, 0, 0.5], ["F", "6c", 0, 0, 0.2436], ["F", "18h", 0.1322, 0.8678, 0.5626]], "relaxed_in": "r²SCAN", "starting_structure": "a calculated one from the Alexandria database"}, "ground_state": {"method": "r²SCAN", "program": "dft", "energy_above_hull_meV_per_atom": 59, "magnetic_order": "none"}, "run_times": {"this_property": ["r²SCAN single point with electric field gradients (15 atoms, 5×5×5 k-mesh): 18 s on 4 vCPUs (Intel Xeon)."]}}